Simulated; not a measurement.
{"formula": "Sr2GeS4", "space_group": "P2_1/m", "property": "band gap", "method": {"name": "HSE06, without phonons or spin–orbit coupling, but for the values that name the coupling", "program": "dft", "known_error": "In our tests on 150 semiconductors to which it gave 1 to 4 eV, HSE06 missed the measured gap by 0.3 eV on average, and was up to about 1 eV too narrow in ionic ones."}, "notes": ["Coordinates of k are in the reciprocal axes of the conventional cell."], "structure": {"cell": {"a": 6.69, "b": 6.666, "c": 8.205, "beta": 108.2}, "sites": [["Sr", "2e", 0.2214, 0.25, 0.0534], ["Sr", "2e", 0.267, 0.25, 0.5676], ["Ge", "2e", 0.7745, 0.25, 0.2003], ["S", "2e", 0.5814, 0.25, 0.375], ["S", "2e", 0.5991, 0.25, 0.9236], ["S", "4f", 0.0048, 0.0048, 0.7396]], "relaxed_in": "r²SCAN+rVV10", "starting_structure": "a calculated one from the Materials Project"}, "values": {"band_gap_eV": 3.41, "gap_type": "indirect", "valence_top_at": "Γ", "conduction_bottom_at": "zone-boundary point k = (0.5, 0, 0)", "least_direct_gap_eV": 3.48, "least_direct_gap_at": "Γ", "band_gap_with_spin_orbit_eV": 3.41}, "ground_state": {"method": "r²SCAN+rVV10", "program": "dft", "energy_above_hull_meV_per_atom": 0, "band_gap_eV": 2.76, "magnetic_order": "none"}, "notes_on_the_results": {"notes": ["Spin–orbit coupling doesn't change the gap in r²SCAN on this structure, and so is taken not to change HSE06's."]}, "run_times": {"this_property": ["HSE06 single point with band energies (14 atoms, 24 k-points, bands at 1 k-point): 79 s on 16 vCPUs (AMD EPYC).", "r²SCAN single point (14 atoms, 24 k-points): 4 s on 4 vCPUs (AMD EPYC).", "r²SCAN single point (14 atoms, 120 k-points): 10 s on 16 vCPUs (AMD EPYC).", "r²SCAN single point with band energies (14 atoms, 24 k-points, bands at 76 k-points): 14 s on 16 vCPUs (AMD EPYC).", "r²SCAN single point with band energies (14 atoms, 24 k-points, bands at 21 k-points): 7 s on 4 vCPUs (AMD EPYC).", "r²SCAN+SOC single point with band energies (14 atoms, 24 k-points, with a search for the band edges): 6.5 min on 16 vCPUs (AMD EPYC).", "Together these used 2.2 vCPU-hours.", "Of these, the runs added for a study of the band edges with spin–orbit coupling used 1.8 vCPU-hours."]}}